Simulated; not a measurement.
{"material": "amorphous Zn₀.₉Al₀.₁O₀.₇₆N₀.₁₉ on Si", "family": "amorphous insulators on silicon, germanium and other cubic channels", "design": {"channel": "Si", "host": "Zn", "guest": "Al", "share": 0.1, "nitrogen": 0.2}, "what": "one periodic stack of amorphous Zn₀.₉Al₀.₁O₀.₇₆N₀.₁₉ and Si(001), with two interfaces", "formula": "Al8Zn72N18O73Si88", "method": "A stack is periodic, with two abrupt interfaces on Si(001), and has no native oxide, interlayer, hydrogen or fixed charge. The insulator has just enough extra anions to take the electrons of the faces' cut bonds. The insulator was melted and quenched between the faces by the learned potential PET-MAD, with every mass set to 25 u, under restraints that keep the channel whole, its back bonds free of anions, the anions apart and the film unpolarised. Then r²SCAN relaxed it for up to about eight steps at one k-point, with the channel's inner planes held, and lined up the two sides by the potentials at their atoms. The insulator's edges are medians over 6 cells of the glass alone, which PET-MAD quenched and r²SCAN relaxed. They are from PBE0 with 1/ε∞ of exact exchange, in one snapshot of PET-MAD's zero-point and 300 K vibrations. The channel's edges are HSE06's at r²SCAN's lattice, with the valence edge raised as spin–orbit coupling raises r²SCAN's. The code is our DFT code, but for the channel's lattice and spin–orbit shift and the glass's ε∞, which are VASP's.", "check_against_measurements": {"summary": "This method failed its check, against internal photoemission from one group on 12 channels and photoemission from seven groups on silicon. Between channels, a change in the insulator's conduction edge over the channel's valence edge was 0.68 eV off (root mean square), where 0.5 was allowed and predicting no change gives 0.70. A change of insulator was 0.69 eV off for electrons, against 0.64, and 0.87 for holes, against 0.92. Without silica, both were about twice as far off as predicting no change. Against internal photoemission, the conduction edges of insulators other than silica lay 0.5 eV too low on silicon, on average, and 0.5 eV too high on germanium. Barriers for holes were 0.7 eV too high on average, and Al₂O₃'s and HfO₂'s on silicon 0.9 to 2.3 eV too high. Nine of the alloy channels weren't compared, SiGe among them. The channel's gap, which the barrier for electrons subtracts, is unchecked, as are the density, the permittivity and the bonds.", "properties": {}}, "caveats": ["The potential feels no long-range field, and it sets where the ions near the interface end up, and so the interface's dipole. Melting eight pairs again in r²SCAN moved their mean barriers by up to 0.7 eV, and the standard errors leave that out.", "A stack has a gap if r²SCAN gives it over 0.3 eV at its one k-point. The others are averaged in, and the mean is unsound if they are the majority.", "By our own rule, a cell is partly crystallised if its cations' strongest Bragg peak is over half a perfect crystal's. Glassy ones have 0.15 to 0.4 of it, and some lie between.", "The hybrid's gaps of these glasses can miss those of real films by about 2 eV either way. Silica's is 9.9 eV against a measured 8.9 (Afanas'ev and Stesmans, 2000)."], "this_stack": {"electron_barrier_ev": null, "hole_barrier_ev": null, "r2scan_gap_at_one_k_point_ev": 0.144}, "mean_of_all_stacks": {"electron_barrier_ev": null, "hole_barrier_ev": null, "percent_with_a_gap": 30.0}, "partly_crystallised": false, "strongest_bragg_peak_of_the_cations": 0.163, "mean_atom_of_the_channel_faces": {"bonds_to_insulator_anions": 2.062, "bonds_to_insulator_cations": 0.062, "bonds_along_the_face": 0.0, "share_with_under_four_bonds": 0.0}, "largest_force_left_ev_angstrom": 0.092, "quench_ps": 15.0, "structure_from_learned_potential": {"lattice_angstrom": [[10.88, 0.0, 0.0], [0.0, 10.88, 0.0], [0.0, 0.0, 35.135]], "sites_fractional": [["Si", 0.9705, 0.9678, 0.3841], ["Si", 0.2658, 0.2792, 0.3886], ["Si", 0.0068, 0.529, 0.3894], ["Si", 0.2427, 0.7052, 0.3936], ["Si", 0.5184, 0.0264, 0.3874], ["Si", 0.7423, 0.2181, 0.3865], ["Si", 0.4846, 0.4565, 0.3896], ["Si", 0.754, 0.7759, 0.3824], ["Si", 0.119, 0.3817, 0.3508], ["Si", 0.3708, 0.1316, 0.3502], ["Si", 0.1354, 0.8639, 0.354], ["Si", 0.3787, 0.6091, 0.3501], ["Si", 0.6309, 0.3651, 0.3494], ["Si", 0.8766, 0.1161, 0.3452], ["Si", 0.6137, 0.8825, 0.346], ["Si", 0.8715, 0.6309, 0.3476], ["Si", 0.0014, 0.2516, 0.3105], ["Si", 0.2494, 0.9981, 0.3124], ["Si", 0.0052, 0.7528, 0.3105], ["Si", 0.2469, 0.4979, 0.3098], ["Si", 0.4999, 0.2482, 0.3098], ["Si", 0.7466, 0.998, 0.3075], ["Si", 0.4942, 0.7452, 0.3104], ["Si", 0.749, 0.4984, 0.3105], ["Si", 0.125, 0.125, 0.2709], ["Si", 0.375, 0.375, 0.2709], ["Si", 0.125, 0.625, 0.2709], ["Si", 0.375, 0.875, 0.2709], ["Si", 0.625, 0.125, 0.2709], ["Si", 0.875, 0.375, 0.2709], ["Si", 0.625, 0.625, 0.2709], ["Si", 0.875, 0.875, 0.2709], ["Si", 0.0, 0.0, 0.2322], ["Si", 0.25, 0.25, 0.2322], ["Si", 0.0, 0.5, 0.2322], ["Si", 0.25, 0.75, 0.2322], ["Si", 0.5, 0.0, 0.2322], ["Si", 0.75, 0.25, 0.2322], ["Si", 0.5, 0.5, 0.2322], ["Si", 0.75, 0.75, 0.2322], ["Si", 0.125, 0.375, 0.1935], ["Si", 0.375, 0.125, 0.1935], ["Si", 0.125, 0.875, 0.1935], ["Si", 0.375, 0.625, 0.1935], ["Si", 0.625, 0.375, 0.1935], ["Si", 0.875, 0.125, 0.1935], ["Si", 0.625, 0.875, 0.1935], ["Si", 0.875, 0.625, 0.1935], ["Si", 0.0, 0.25, 0.1548], ["Si", 0.25, 0.0, 0.1548], ["Si", 0.0, 0.75, 0.1548], ["Si", 0.25, 0.5, 0.1548], ["Si", 0.5, 0.25, 0.1548], ["Si", 0.75, 0.0, 0.1548], ["Si", 0.5, 0.75, 0.1548], ["Si", 0.75, 0.5, 0.1548], ["Si", 0.125, 0.125, 0.1161], ["Si", 0.375, 0.375, 0.1161], ["Si", 0.125, 0.625, 0.1161], ["Si", 0.375, 0.875, 0.1161], ["Si", 0.625, 0.125, 0.1161], ["Si", 0.875, 0.375, 0.1161], ["Si", 0.625, 0.625, 0.1161], ["Si", 0.875, 0.875, 0.1161], ["Si", 0.9966, 0.0043, 0.0761], ["Si", 0.2471, 0.2508, 0.077], ["Si", 0.0031, 0.4993, 0.078], ["Si", 0.247, 0.7496, 0.075], ["Si", 0.4967, 0.004, 0.0773], ["Si", 0.7487, 0.2468, 0.076], ["Si", 0.5008, 0.5006, 0.0749], ["Si", 0.7427, 0.7538, 0.077], ["Si", 0.1274, 0.3786, 0.0375], ["Si", 0.3663, 0.1239, 0.0376], ["Si", 0.1154, 0.8776, 0.0367], ["Si", 0.3746, 0.6252, 0.0344], ["Si", 0.6238, 0.3662, 0.0358], ["Si", 0.8709, 0.1249, 0.0344], ["Si", 0.625, 0.8907, 0.0381], ["Si", 0.872, 0.6203, 0.0411], ["Si", 0.9839, 0.2778, 0.9984], ["Si", 0.2561, 0.9855, 0.9977], ["Si", 0.9753, 0.7583, 0.0002], ["Si", 0.2725, 0.472, 0.9957], ["Si", 0.4778, 0.2554, 0.9974], ["Si", 0.8271, 0.988, 0.9819], ["Si", 0.4706, 0.7925, 0.0012], ["Si", 0.7731, 0.4755, 0.0006], ["Zn", 0.7949, 0.75, 0.8685], ["Zn", 0.8612, 0.2978, 0.6334], ["O", 0.127, 0.6196, 0.8415], ["Zn", 0.5262, 0.7915, 0.5273], ["O", 0.1193, 0.6198, 0.4047], ["O", 0.1822, 0.6471, 0.7661], ["Zn", 0.8232, 0.7032, 0.665], ["Zn", 0.367, 0.4353, 0.7137], ["N", 0.736, 0.6703, 0.6161], ["O", 0.2344, 0.7626, 0.9038], ["Zn", 0.0312, 0.2681, 0.8282], ["Zn", 0.2055, 0.2311, 0.7523], ["Zn", 0.7108, 0.7169, 0.9837], ["O", 0.2969, 0.9726, 0.7658], ["O", 0.9556, 0.6124, 0.7021], ["O", 0.8911, 0.84, 0.557], ["N", 0.3974, 0.7099, 0.8386], ["Zn", 0.5452, 0.9817, 0.5922], ["O", 0.5667, 0.5167, 0.4252], ["O", 0.3927, 0.4479, 0.8186], ["Al", 0.7684, 0.2568, 0.7791], ["Zn", 0.3372, 0.8768, 0.6418], ["Zn", 0.3204, 0.1081, 0.5065], ["Al", 0.2355, 0.7394, 0.8549], ["Zn", 0.4119, 0.7279, 0.7862], ["O", 0.4324, 0.6498, 0.5201], ["O", 0.9135, 0.4882, 0.4259], ["Zn", 0.2269, 0.9798, 0.7133], ["Zn", 0.8492, 0.0973, 0.46], ["O", 0.2117, 0.037, 0.9538], ["Zn", 0.1795, 0.8342, 0.7734], ["O", 0.0381, 0.3125, 0.5574], ["O", 0.5553, 0.765, 0.961], ["O", 0.1741, 0.3353, 0.7969], ["Zn", 0.707, 0.4938, 0.9074], ["Zn", 0.2829, 0.897, 0.5431], ["O", 0.3545, 0.0124, 0.676], ["O", 0.6306, 0.1227, 0.3971], ["Zn", 0.1666, 0.6508, 0.9392], ["O", 0.1803, 0.8745, 0.8318], ["Zn", 0.9231, 0.3387, 0.4608], ["N", 0.1838, 0.1822, 0.6347], ["Al", 0.112, 0.1106, 0.4492], ["O", 0.9975, 0.8458, 0.7675], ["Zn", 0.5003, 0.8656, 0.8508], ["Zn", 0.3896, 0.4412, 0.9233], ["N", 0.7255, 0.7425, 0.7116], ["O", 0.3735, 0.146, 0.8397], ["Zn", 0.8055, 0.9916, 0.6454], ["O", 0.6452, 0.8765, 0.5597], ["O", 0.7459, 0.3225, 0.9121], ["O", 0.3668, 0.9257, 0.5909], ["O", 0.2028, 0.7456, 0.53], ["O", 0.8405, 0.833, 0.9876], ["O", 0.8798, 0.3802, 0.9858], ["Zn", 0.4814, 0.9507, 0.7555], ["O", 0.4163, 0.7144, 0.6446], ["O", 0.3855, 0.3713, 0.9863], ["N", 0.5195, 0.5188, 0.8958], ["Zn", 0.0433, 0.7546, 0.5518], ["O", 0.8629, 0.8688, 0.3959], ["O", 0.7195, 0.0261, 0.4864], ["O", 0.2156, 0.0128, 0.4696], ["Al", 0.7576, 0.7559, 0.5696], ["Zn", 0.3549, 0.3502, 0.4661], ["O", 0.6858, 0.7169, 0.4202], ["N", 0.3326, 0.7288, 0.4345], ["O", 0.0703, 0.3687, 0.8729], ["Zn", 0.7433, 0.5433, 0.4244], ["N", 0.3584, 0.8789, 0.9825], ["O", 0.126, 0.7056, 0.6142], ["O", 0.5637, 0.9624, 0.807], ["Zn", 0.294, 0.6377, 0.4826], ["N", 0.3717, 0.3728, 0.4099], ["N", 0.7571, 0.3437, 0.5881], ["Al", 0.5298, 0.4236, 0.7866], ["O", 0.609, 0.5353, 0.8146], ["Zn", 0.9896, 0.5205, 0.8711], ["Zn", 0.309, 0.6062, 0.5551], ["O", 0.0088, 0.1869, 0.4804], ["Zn", 0.5497, 0.0624, 0.4768], ["Zn", 0.0299, 0.5585, 0.6044], ["Zn", 0.3597, 0.7187, 0.7003], ["O", 0.7022, 0.1115, 0.8569], ["O", 0.2734, 0.5577, 0.6879], ["O", 0.4309, 0.9329, 0.5058], ["N", 0.4639, 0.7772, 0.7392], ["N", 0.2304, 0.494, 0.949], ["N", 0.6026, 0.0701, 0.7139], ["Zn", 0.7333, 0.511, 0.5977], ["Zn", 0.056, 0.1382, 0.537], ["O", 0.445, 0.974, 0.8988], ["Zn", 0.5099, 0.2005, 0.7405], ["O", 0.7198, 0.5533, 0.9639], ["Zn", 0.7776, 0.2697, 0.8635], ["Zn", 0.844, 0.543, 0.5243], ["O", 0.1856, 0.222, 0.423], ["O", 0.8801, 0.5881, 0.7782], ["Zn", 0.5254, 0.0804, 0.6632], ["Al", 0.8706, 0.2916, 0.5502], ["N", 0.5971, 0.269, 0.7856], ["Zn", 0.7932, 0.9821, 0.5349], ["Zn", 0.2521, 0.0455, 0.8154], ["Zn", 0.6556, 0.9012, 0.7068], ["O", 0.005, 0.0645, 0.894], ["O", 0.9108, 0.861, 0.6588], ["N", 0.8658, 0.1491, 0.6621], ["Zn", 0.2185, 0.5094, 0.8011], ["O", 0.7174, 0.646, 0.5354], ["Zn", 0.5073, 0.6928, 0.4282], ["Zn", 0.1263, 0.4472, 0.5328], ["Zn", 0.1264, 0.63, 0.7122], ["O", 0.2469, 0.4663, 0.4936], ["O", 0.6308, 0.8047, 0.8861], ["O", 0.5066, 0.4985, 0.7426], ["N", 0.3528, 0.2641, 0.7218], ["N", 0.8278, 0.5807, 0.8731], ["Al", 0.4817, 0.5605, 0.8466], ["O", 0.8448, 0.3784, 0.5079], ["O", 0.8096, 0.2459, 0.427], ["Zn", 0.596, 0.9331, 0.9266], ["Zn", 0.3387, 0.8966, 0.4562], ["Zn", 0.1458, 0.3543, 0.9222], ["Zn", 0.3179, 0.8915, 0.9289], ["Zn", 0.2956, 0.1982, 0.6752], ["O", 0.635, 0.9215, 0.6433], ["Zn", 0.0426, 0.139, 0.6671], ["Zn", 0.5944, 0.6502, 0.7328], ["O", 0.0989, 0.107, 0.7239], ["Zn", 0.8748, 0.7491, 0.7402], ["Zn", 0.7874, 0.5244, 0.8213], ["O", 0.1941, 0.8102, 0.6926], ["Zn", 0.5875, 0.744, 0.636], ["O", 0.0742, 0.1003, 0.8113], ["O", 0.233, 0.4905, 0.5885], ["O", 0.8507, 0.3288, 0.8176], ["Zn", 0.6812, 0.1926, 0.9396], ["Zn", 0.9874, 0.0368, 0.7643], ["O", 0.8123, 0.325, 0.7354], ["Zn", 0.546, 0.1428, 0.8232], ["O", 0.8791, 0.1296, 0.5494], ["Zn", 0.0299, 0.9656, 0.848], ["Zn", 0.7455, 0.994, 0.8137], ["Zn", 0.8247, 0.0225, 0.893], ["O", 0.513, 0.197, 0.9559], ["Zn", 0.7675, 0.1589, 0.7083], ["Zn", 0.2924, 0.3077, 0.8431], ["O", 0.9936, 0.0317, 0.4253], ["Zn", 0.0685, 0.8093, 0.6533], ["O", 0.2155, 0.0759, 0.5488], ["O", 0.8575, 0.9022, 0.8488], ["Zn", 0.5423, 0.6764, 0.9144], ["O", 0.8187, 0.0992, 0.773], ["Zn", 0.1246, 0.3254, 0.6094], ["Zn", 0.3956, 0.1424, 0.9015], ["Al", 0.0614, 0.0841, 0.9399], ["O", 0.9701, 0.004, 0.9706], ["O", 0.4806, 0.973, 0.4286], ["O", 0.0234, 0.7041, 0.9612], ["O", 0.0015, 0.5745, 0.5482], ["N", 0.495, 0.1444, 0.611], ["Zn", 0.8827, 0.4809, 0.731], ["O", 0.3104, 0.2939, 0.8994], ["O", 0.0519, 0.2391, 0.9573], ["Zn", 0.6174, 0.248, 0.5966], ["N", 0.7381, 0.023, 0.943], ["Zn", 0.2697, 0.5989, 0.6326], ["Zn", 0.0218, 0.6711, 0.7974], ["O", 0.9895, 0.4194, 0.6328], ["O", 0.4399, 0.2071, 0.485], ["Zn", 0.3078, 0.1087, 0.5998]]}, "structure_after_r2scan": {"lattice_angstrom": [[10.88, 0.0, 0.0], [0.0, 10.88, 0.0], [0.0, 0.0, 35.135]], "sites_fractional": [["Si", 0.9718, 0.9694, 0.3844], ["Si", 0.2661, 0.2838, 0.3894], ["Si", 0.0096, 0.5323, 0.3893], ["Si", 0.2439, 0.7072, 0.394], ["Si", 0.5213, 0.0304, 0.3873], ["Si", 0.7437, 0.2212, 0.3862], ["Si", 0.487, 0.4605, 0.3897], ["Si", 0.7558, 0.7792, 0.3836], ["Si", 0.1192, 0.3833, 0.3512], ["Si", 0.3706, 0.134, 0.3513], ["Si", 0.1363, 0.8654, 0.3547], ["Si", 0.3796, 0.6114, 0.3506], ["Si", 0.6312, 0.3672, 0.3495], ["Si", 0.8779, 0.1172, 0.3455], ["Si", 0.6149, 0.8834, 0.3467], ["Si", 0.8721, 0.6331, 0.3481], ["Si", 0.0023, 0.2525, 0.3104], ["Si", 0.2505, 0.9993, 0.3124], ["Si", 0.006, 0.7546, 0.3106], ["Si", 0.2479, 0.4988, 0.3099], ["Si", 0.4998, 0.2481, 0.3099], ["Si", 0.7474, 0.9988, 0.3077], ["Si", 0.4953, 0.7465, 0.3105], ["Si", 0.7501, 0.4998, 0.3105], ["Si", 0.125, 0.125, 0.2709], ["Si", 0.375, 0.375, 0.2709], ["Si", 0.125, 0.625, 0.2709], ["Si", 0.375, 0.875, 0.2709], ["Si", 0.625, 0.125, 0.2709], ["Si", 0.875, 0.375, 0.2709], ["Si", 0.625, 0.625, 0.2709], ["Si", 0.875, 0.875, 0.2709], ["Si", 0.0, 0.0, 0.2322], ["Si", 0.25, 0.25, 0.2322], ["Si", 0.0, 0.5, 0.2322], ["Si", 0.25, 0.75, 0.2322], ["Si", 0.5, 0.0, 0.2322], ["Si", 0.75, 0.25, 0.2322], ["Si", 0.5, 0.5, 0.2322], ["Si", 0.75, 0.75, 0.2322], ["Si", 0.125, 0.375, 0.1935], ["Si", 0.375, 0.125, 0.1935], ["Si", 0.125, 0.875, 0.1935], ["Si", 0.375, 0.625, 0.1935], ["Si", 0.625, 0.375, 0.1935], ["Si", 0.875, 0.125, 0.1935], ["Si", 0.625, 0.875, 0.1935], ["Si", 0.875, 0.625, 0.1935], ["Si", 0.0, 0.25, 0.1548], ["Si", 0.25, 0.0, 0.1548], ["Si", 0.0, 0.75, 0.1548], ["Si", 0.25, 0.5, 0.1548], ["Si", 0.5, 0.25, 0.1548], ["Si", 0.75, 0.0, 0.1548], ["Si", 0.5, 0.75, 0.1548], ["Si", 0.75, 0.5, 0.1548], ["Si", 0.125, 0.125, 0.1161], ["Si", 0.375, 0.375, 0.1161], ["Si", 0.125, 0.625, 0.1161], ["Si", 0.375, 0.875, 0.1161], ["Si", 0.625, 0.125, 0.1161], ["Si", 0.875, 0.375, 0.1161], ["Si", 0.625, 0.625, 0.1161], ["Si", 0.875, 0.875, 0.1161], ["Si", 0.999, 0.0033, 0.0765], ["Si", 0.2493, 0.2503, 0.0774], ["Si", 0.0053, 0.4982, 0.0783], ["Si", 0.2491, 0.7495, 0.0753], ["Si", 0.4986, 0.0015, 0.0778], ["Si", 0.751, 0.2456, 0.0762], ["Si", 0.5023, 0.5, 0.0753], ["Si", 0.7435, 0.7541, 0.0773], ["Si", 0.1342, 0.3818, 0.0379], ["Si", 0.3731, 0.1262, 0.0385], ["Si", 0.1211, 0.8797, 0.0369], ["Si", 0.3804, 0.6281, 0.0347], ["Si", 0.6294, 0.3691, 0.0365], ["Si", 0.879, 0.1282, 0.0352], ["Si", 0.6344, 0.8977, 0.038], ["Si", 0.8785, 0.6245, 0.0421], ["Si", 0.992, 0.2812, 0.9995], ["Si", 0.2646, 0.9885, 0.9992], ["Si", 0.9831, 0.7607, 0.0004], ["Si", 0.2802, 0.4755, 0.9968], ["Si", 0.4846, 0.2583, 0.9984], ["Si", 0.8385, 0.9931, 0.9836], ["Si", 0.4789, 0.7949, 0.0035], ["Si", 0.7805, 0.4787, 0.002], ["Zn", 0.8092, 0.7563, 0.8713], ["Zn", 0.886, 0.3101, 0.6354], ["O", 0.142, 0.6247, 0.8429], ["Zn", 0.5475, 0.7922, 0.5262], ["O", 0.122, 0.6208, 0.406], ["O", 0.1934, 0.6482, 0.7674], ["Zn", 0.8465, 0.7138, 0.6651], ["Zn", 0.3858, 0.4426, 0.7155], ["N", 0.7593, 0.6833, 0.6155], ["O", 0.2441, 0.7705, 0.9044], ["Zn", 0.0481, 0.2732, 0.8295], ["Zn", 0.2221, 0.2392, 0.7538], ["Zn", 0.7167, 0.7206, 0.989], ["O", 0.3159, 0.9778, 0.7664], ["O", 0.9716, 0.6179, 0.704], ["O", 0.9014, 0.8555, 0.5548], ["N", 0.4132, 0.7193, 0.8405], ["Zn", 0.5585, 0.9985, 0.5915], ["O", 0.5709, 0.5173, 0.4255], ["O", 0.408, 0.4557, 0.8195], ["Al", 0.7843, 0.2641, 0.7811], ["Zn", 0.3579, 0.8803, 0.6389], ["Zn", 0.3258, 0.1128, 0.5063], ["Al", 0.2493, 0.747, 0.8556], ["Zn", 0.4322, 0.7408, 0.7884], ["O", 0.4407, 0.6554, 0.5212], ["O", 0.9173, 0.4909, 0.4261], ["Zn", 0.2501, 0.9976, 0.714], ["Zn", 0.8519, 0.0993, 0.4575], ["O", 0.2228, 0.0418, 0.9554], ["Zn", 0.1954, 0.8364, 0.7678], ["O", 0.0495, 0.3241, 0.5577], ["O", 0.5634, 0.7681, 0.9631], ["O", 0.1916, 0.3408, 0.7985], ["Zn", 0.7197, 0.5003, 0.9093], ["Zn", 0.2988, 0.8973, 0.5423], ["O", 0.3673, 0.0143, 0.674], ["O", 0.6333, 0.1259, 0.3983], ["Zn", 0.1773, 0.6566, 0.9397], ["O", 0.1925, 0.8784, 0.8313], ["Zn", 0.9225, 0.3426, 0.4609], ["N", 0.1982, 0.1971, 0.6355], ["Al", 0.1145, 0.1167, 0.4499], ["O", 0.0109, 0.8528, 0.769], ["Zn", 0.5174, 0.8746, 0.8539], ["Zn", 0.3992, 0.4491, 0.9242], ["N", 0.7431, 0.7483, 0.711], ["O", 0.388, 0.1477, 0.8405], ["Zn", 0.8266, 0.0027, 0.647], ["O", 0.6563, 0.8899, 0.5615], ["O", 0.7573, 0.3287, 0.9136], ["O", 0.3814, 0.9379, 0.5892], ["O", 0.1995, 0.7711, 0.5212], ["O", 0.8502, 0.837, 0.9883], ["O", 0.8859, 0.3821, 0.9871], ["Zn", 0.5021, 0.96, 0.757], ["O", 0.4406, 0.7243, 0.6471], ["O", 0.3912, 0.373, 0.9876], ["N", 0.5322, 0.5236, 0.897], ["Zn", 0.0428, 0.7709, 0.5402], ["O", 0.8644, 0.872, 0.398], ["O", 0.7252, 0.0362, 0.4869], ["O", 0.221, 0.021, 0.4702], ["Al", 0.7704, 0.7712, 0.5689], ["Zn", 0.3638, 0.3543, 0.4658], ["O", 0.6885, 0.7195, 0.4216], ["N", 0.3355, 0.7336, 0.4345], ["O", 0.0802, 0.3719, 0.8744], ["Zn", 0.7463, 0.5438, 0.4212], ["N", 0.3671, 0.8818, 0.9845], ["O", 0.1586, 0.7138, 0.6225], ["O", 0.5819, 0.9676, 0.809], ["Zn", 0.2944, 0.6626, 0.4855], ["N", 0.3737, 0.3771, 0.4102], ["N", 0.7738, 0.3537, 0.5912], ["Al", 0.5464, 0.4317, 0.7883], ["O", 0.6239, 0.5442, 0.8162], ["Zn", 0.0037, 0.5253, 0.8728], ["Zn", 0.3488, 0.5494, 0.5505], ["O", 0.0107, 0.1918, 0.4812], ["Zn", 0.5543, 0.0664, 0.4764], ["Zn", 0.0569, 0.5826, 0.6032], ["Zn", 0.3769, 0.7315, 0.7025], ["O", 0.7202, 0.1201, 0.8581], ["O", 0.2956, 0.567, 0.6899], ["O", 0.4433, 0.931, 0.5052], ["N", 0.487, 0.7843, 0.7411], ["N", 0.2401, 0.4988, 0.9498], ["N", 0.6166, 0.0761, 0.716], ["Zn", 0.7624, 0.5193, 0.6028], ["Zn", 0.0652, 0.1475, 0.5371], ["O", 0.4593, 0.9806, 0.9016], ["Zn", 0.5268, 0.2093, 0.7426], ["O", 0.728, 0.5585, 0.9656], ["Zn", 0.7962, 0.2787, 0.8653], ["Zn", 0.8358, 0.556, 0.5241], ["O", 0.188, 0.2314, 0.4252], ["O", 0.8953, 0.5998, 0.7802], ["Zn", 0.5399, 0.0844, 0.6647], ["Al", 0.883, 0.3029, 0.5518], ["N", 0.6128, 0.2764, 0.788], ["Zn", 0.801, 0.9981, 0.5348], ["Zn", 0.2684, 0.0443, 0.8164], ["Zn", 0.6711, 0.907, 0.7074], ["O", 0.0187, 0.0679, 0.8952], ["O", 0.9337, 0.8721, 0.6602], ["N", 0.8835, 0.1611, 0.6646], ["Zn", 0.2332, 0.5152, 0.8029], ["O", 0.7206, 0.6748, 0.5318], ["Zn", 0.5092, 0.6936, 0.4274], ["Zn", 0.1167, 0.4611, 0.5294], ["Zn", 0.1435, 0.6274, 0.7132], ["O", 0.2642, 0.4774, 0.5004], ["O", 0.6458, 0.8101, 0.889], ["O", 0.5285, 0.5028, 0.7434], ["N", 0.3696, 0.2698, 0.7226], ["N", 0.8423, 0.5866, 0.8752], ["Al", 0.496, 0.5684, 0.8481], ["O", 0.8573, 0.3925, 0.5099], ["O", 0.8104, 0.251, 0.427], ["Zn", 0.608, 0.9349, 0.931], ["Zn", 0.3414, 0.9024, 0.4554], ["Zn", 0.1573, 0.3583, 0.9235], ["Zn", 0.3311, 0.8949, 0.9304], ["Zn", 0.3146, 0.2128, 0.6745], ["O", 0.6551, 0.9345, 0.6452], ["Zn", 0.0609, 0.1525, 0.6691], ["Zn", 0.614, 0.6553, 0.7336], ["O", 0.1156, 0.1165, 0.7255], ["Zn", 0.8907, 0.7556, 0.7412], ["Zn", 0.8022, 0.5352, 0.8232], ["O", 0.2071, 0.8171, 0.703], ["Zn", 0.612, 0.7572, 0.6373], ["O", 0.0905, 0.1059, 0.8127], ["O", 0.2586, 0.4917, 0.5922], ["O", 0.8681, 0.3356, 0.8191], ["Zn", 0.6927, 0.1979, 0.9408], ["Zn", 0.0041, 0.044, 0.766], ["O", 0.8252, 0.3347, 0.7374], ["Zn", 0.5614, 0.1482, 0.8255], ["O", 0.8887, 0.1413, 0.552], ["Zn", 0.0456, 0.9697, 0.8494], ["Zn", 0.7625, 0.0017, 0.8154], ["Zn", 0.8379, 0.0266, 0.895], ["O", 0.5211, 0.202, 0.9563], ["Zn", 0.7831, 0.1663, 0.7106], ["Zn", 0.3129, 0.3103, 0.8439], ["O", 0.998, 0.036, 0.4255], ["Zn", 0.093, 0.819, 0.6598], ["O", 0.2238, 0.085, 0.5498], ["O", 0.8723, 0.9075, 0.8504], ["Zn", 0.5548, 0.6807, 0.9166], ["O", 0.8347, 0.107, 0.7739], ["Zn", 0.144, 0.3424, 0.6089], ["Zn", 0.4096, 0.1489, 0.906], ["Al", 0.0724, 0.0876, 0.9414], ["O", 0.9826, 0.0063, 0.9721], ["O", 0.4823, 0.9811, 0.4292], ["O", 0.0315, 0.7074, 0.9611], ["O", 0.0032, 0.5911, 0.5483], ["N", 0.5074, 0.1564, 0.6132], ["Zn", 0.8957, 0.4907, 0.7339], ["O", 0.3228, 0.2985, 0.9002], ["O", 0.0595, 0.2428, 0.9582], ["Zn", 0.633, 0.2591, 0.5998], ["N", 0.7502, 0.0293, 0.9445], ["Zn", 0.2993, 0.6047, 0.634], ["Zn", 0.0376, 0.6848, 0.7999], ["O", 0.0064, 0.4405, 0.6308], ["O", 0.4477, 0.2147, 0.4876], ["Zn", 0.3157, 0.1162, 0.5997]]}, "definitions": "The barrier for holes is the channel's valence edge less the insulator's, and that for electrons is the insulator's conduction edge less the channel's. By our own rule, the glass's valence edge passes over one filled level for every 20 anions, which in oxides usually puts it 0.2 to 0.7 eV under the highest, and with nitrogen can put it further. Its conduction edge passes over up to as many empty levels that are spread over fewer than ten atoms.", "notes_on_the_results": {"why_null": "Most of this design's stacks have no gap, so charge can cross their interfaces and pin the line-up. The mean barriers are left null, as are those of each stack with no gap."}, "run_times": ["r²SCAN and HSE06 on the channel's crystal in our DFT code (8 atoms): 26 s on 16 vCPUs (Intel Xeon).", "melt, quench and vibrations of the glass with PET-MAD, 6 runs (137 atoms): 1,464 to 2,942 s each on 4 vCPUs (AMD EPYC, Intel Xeon).", "r²SCAN relaxation of the glass in our DFT code, 6 runs (137 atoms): 277 to 1,744 s each on 16 vCPUs (Intel Xeon).", "levels of the glass in our DFT code, once with HSE06 and twice with dielectric-dependent PBE0, 6 runs (137 atoms): 796 to 1,626 s each on 16 vCPUs (Intel Xeon).", "melt and quench of the insulator on the channel with PET-MAD, 10 runs (259 atoms): 1,018 to 1,546 s each on 16 vCPUs (AMD EPYC, Intel Xeon).", "r²SCAN relaxation of the stack in our DFT code, 10 runs (259 atoms): 207 to 738 s each on 16 vCPUs (AMD EPYC, Intel Xeon)."]}